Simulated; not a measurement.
{"formula": "TiFe6Ge6", "space_group": "P6/mmm", "property": "orbital make-up of the electronic states", "method": {"name": "r²SCAN, with Löwdin's projections of the states", "program": "our DFT code", "known_error": "In our tests on 61 crystals, our DFT code and VASP agreed within 0.05 eV on a centre and 1 point on a share nine times in ten, but another choice of orbitals often changes a share by 10 to 60% of itself, and typically moves a centre by 0.1 eV, or by 0.3 for an early metal's d and 0.7 for a metal's p."}, "notes": ["Our DFT code projects the states on free atoms' orbitals, made orthogonal by Löwdin's method, and our own script averages over energy, so counts and shares are approximate.", "A shell's centre is the mean energy of the middle 80% of its filled states, over all its element's atoms, and its marks are the means around their 10% and 90% points. Its count includes its share of the bonds, so a formally empty shell has one too.", "Energies are from the Fermi level, and states are counted down to −12 eV, or −17 for Ti 3d, Ge 4s and Ge 4p. A shell may have gaps between its marks, so its centre is a mean and needn't be a level. Weight in a distant band can pull a mark far out, and the centre too.", "Densities of states are of both spins, and are converged to about 5%, except beside narrow peaks and in dips. Those at the Fermi level are averaged over about 0.1 eV, so beside a steep edge they take in its tail.", "The rest of the states lies in shells that aren't named, such as most elements' outer s, or in no orbital, as between the atoms. Most metals' empty p shells aren't projected on, so their neighbours' counts and shares take in part of that weight.", "The remaining notes are on the crystal's structure and ground state.", "r²SCAN puts the magnetic metals Cr, Fe and Co too low in energy beside many of their compounds, so one that has been made can seem unstable, most of all where that element is among its competing phases.", "r²SCAN can give a metal moments that are too large, or that the real one lacks, and can choose the wrong order."], "caution": "Some of these results are doubtful; see the notes after them.", "structure": {"cell": {"a": 5.024, "c": 8.077}, "sites": [["Ti", "1a", 0, 0, 0], ["Fe", "6i", 0.5, 0, 0.2494], ["Ge", "2c", "1/3", "2/3", 0], ["Ge", "2d", "1/3", "2/3", 0.5], ["Ge", "2e", 0, 0, 0.3308]], "relaxed_in": "r²SCAN", "starting_structure": "a calculated one from the Materials Project"}, "values": {"filled_shells": {"Ti 3d": {"electrons_per_atom": 3.0, "centre_eV": -1.59, "lower_mark_eV": -5.6, "upper_mark_eV": -0.1}, "Fe 3d": {"electrons_per_atom": 6.8, "centre_eV": -2.87, "lower_mark_eV": -5.1, "upper_mark_eV": -0.9}, "Ge 4s": {"electrons_per_atom": 1.5, "centre_eV": -9.27, "lower_mark_eV": -11.9, "upper_mark_eV": -4.1}, "Ge 4p": {"electrons_per_atom": 3.0, "centre_eV": -4.08, "lower_mark_eV": -8.3, "upper_mark_eV": -1.2}}, "states_at_the_fermi_level_per_eV_per_atom": 0.16, "mean_states_per_eV_per_atom_in_ranges_from_the_fermi_level": {"−1.5 to 0 eV": 0.63, "−0.3 to 0 eV": 0.68, "0 to 0.3 eV": 0.097, "0 to 1.5 eV": 0.71}, "shares_at_the_fermi_level_percent": {"Fe 3d": 44, "Ti 3d": 34, "Ge 4p": 15, "Ge 4s": 3, "the rest": 4}, "states_at_the_fermi_level_per_eV_per_atom_of_its_element": {"Ti 3d": 0.69, "Fe 3d": 0.15, "Ge 4s": 0.011, "Ge 4p": 0.053}}, "ground_state": {"method": "r²SCAN", "program": "our DFT code", "energy_above_hull_meV_per_atom": 7, "magnetic_order": "antiferromagnetic"}, "notes_on_the_results": {"notes": ["Averaged over about 0.1 eV, the curve that gives the ranges' means has 0.424 at its own Fermi level, so the figures at the Fermi level depend much on how the states are smeared and sampled.", "Within 1.5 eV of the Fermi level the density of states, per eV and atom and averaged over about 0.1 eV, is highest (1.41) at +1.30 eV. Within 1.5 eV of the Fermi level it is lowest (0.10) at +0.15 eV."]}, "run_times": {"this_property": ["Our DFT code, r²SCAN single point with density of states (13 atoms, 320 k-points, 1,800-point k-mesh for the density of states, spin-polarised): 66 s on 16 vCPUs (AMD EPYC)."]}}